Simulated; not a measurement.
{"formula": "AcOsH5", "space_group": "Cmcm", "property": "band gap", "method": {"name": "HSE06, without phonons or spin–orbit coupling, but for the values that name the coupling", "program": "dft", "known_error": "In our tests on 13 compounds of Ru, Rh or Os without moments, to which it gave under 2.3 eV, HSE06's gap was always wider than the measured one, by 0.35 eV on average."}, "notes": ["If this gap lies between the filled and the empty d levels of Os, excitations within that shell can absorb light far below it.", "HSE06's band edges were sought on its k-mesh, at points where the ground state's bands lie at or near their edges, and where its own levels pointed to a narrower gap. So a place that symmetry doesn't fix is usually taken from those bands, and is only rough.", "The change that spin–orbit coupling makes to the gap is from HSE06 made self-consistent with it.", "Coordinates of k are in the reciprocal axes of the conventional cell."], "structure": {"cell": {"a": 5.207, "b": 8.818, "c": 6.591}, "sites": [["Ac", "4c", 0, 0.3393, 0.25], ["Os", "4a", 0, 0, 0], ["H", "4c", 0, 0.9126, 0.25], ["H", "16h", 0.2409, 0.12, 0.0668]], "relaxed_in": "r²SCAN", "starting_structure": "a guess, made by putting other elements into another crystal's structure, and relaxing or resizing it with learned potentials"}, "values": {"band_gap_eV": 2.63, "gap_type": "indirect, but nearly direct", "valence_top_at": "near k = (0, 0, 0.21)", "conduction_bottom_at": "near k = (0, 0.21, 0.24)", "least_direct_gap_eV": 2.64, "least_direct_gap_at": "near k = (0, 0.21, 0.24)", "band_gap_with_spin_orbit_eV": 2.43, "gap_type_with_spin_orbit": "indirect", "least_direct_gap_with_spin_orbit_eV": 2.53}, "ground_state": {"method": "r²SCAN", "program": "dft", "energy_above_hull_meV_per_atom": 0, "band_gap_eV": 1.81, "band_gap_with_spin_orbit_eV": 1.65, "magnetic_order": "none"}, "notes_on_the_results": {"notes": ["At their nearest, the two edges' k-points lie 0.15 Å⁻¹ apart."]}, "run_times": {"this_property": ["HSE06 single point with band energies, 2 runs (14 atoms): 10 s (36 k-points, bands at 4 k-points) and 17 s (84 k-points, bands at 9 k-points) on 16 vCPUs (AMD EPYC).", "HSE06+SOC single point with band energies (14 atoms, 36 k-points, bands at 4 k-points): 6.0 min on 32 vCPUs (Intel Xeon).", "Together these used 3.3 vCPU-hours."]}}